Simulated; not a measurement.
{"material": "Pd(111) on NaTaO₃(001) (orthorhombic perovskite structure)", "family": "metal films on oxides and halides", "design": {"metal": "Pd(111)", "substrate": "NaTaO3(001)"}, "interface": "Pd(111) on NaTaO₃(001) (orthorhombic perovskite structure)", "metal_structure": "fcc", "model": "A clean film on a clean face, at 0 K. It is strained to a common cell with at least six of its atoms to a layer, and never to a smaller one or a multiple of that, even where the two lattices match, so it usually meets the face at many different sites. The work of adhesion is the work to part them, or twice the metal's surface energy if that is less. The contact angle follows from it by the Young–Dupré equation.", "method": "r²SCAN+rVV10 with PAW at 450 eV, in the DFT code. The learned potential PET-MAD searched for the face's reconstruction and the film's placing, and DFT relaxed the lowest that it found, with the ceramic's lower half held and the film's outer layers rigid. There is no dipole correction. Each material's crystal and surface energy, and an insulator's band edges, were calculated once beforehand, and aren't among this design's timed runs.", "check_against_measurements": {"summary": "The work of adhesion was compared with published wetting, mostly read at second hand (Harding 1970, Ogino 1973, Li 1992, Gladkikh 2015, and others). Nearly all is of liquid drops, whose works were divided by 0.78, the median ratio of the liquids' measured tensions to the calculated surface energies. On 46 pairs, changes were 0.73 J/m² off, against 0.84 for predicting none, but changes of substrate alone were no better than predicting none, and Fe, Co and Ni on silica came out about 1 J/m² too low. So the least change is supported only for a change of metal. A single contact angle, fitted to all pairs, does better, at 0.60. Pairs that reacted in the laboratory were left out, though some are allowed here, such as Ti on MgO. The angle was not scored, and the height and the barrier are unchecked. Three pairs that were found later, on Y₂O₃ and BaTiO₃, were missed by 0.4 to 0.6 J/m², and leave those figures nearly as they are. Only 16 of the listed crystals were compared, so the rest are unchecked, as are films of Sb, Bi and compounds.", "properties": {"work of adhesion": {"bar": "missed, with an error in a change of 0.73 J/m² where at most 0.45 was allowed, and 73% of signs right where 80% were needed", "least_change_taken_as_resolved": "0.8 J/m²"}}, "failed": {"a work of adhesion's change between two substrates": "an error in a change of 0.68 J/m², against a bar of 0.45 and 0.60 for predicting no change"}}, "warnings": ["A barrier below about 1 eV may be no barrier at all, since r²SCAN's Fermi level stops near its own conduction edge, which lies up to 0.8 eV below HSE06's.", "There is no Hubbard U, and no spin unless the metal is a magnet, so electrons that pass to the oxide's cations are poorly described."], "work_of_adhesion_J_per_m2": 1.0, "work_to_part_J_per_m2": 1.0, "work_to_part_before_sides_relax_J_per_m2": 1.2, "work_to_part_by_PET_MAD_J_per_m2": 0.62, "given_back_as_sides_relax_J_per_m2": {"film": 0.03, "ceramic": 0.18}, "contact_angle_degrees": 118, "metal_surface_energy_J_per_m2": 1.89, "ceramic_surface_energy_mean_of_both_faces_J_per_m2": 1.4, "first_layer_above_highest_ceramic_atom_angstrom": 1.97, "first_layer_to_nearest_ceramic_atom": {"Pd–O": {"least_angstrom": 2.08, "mean_angstrom": 2.69, "film_atoms": 20, "film_atoms_near_the_least": 6, "near_means_within_angstrom": 0.35}, "Pd–Na": {"least_angstrom": 2.86, "mean_angstrom": 3.35, "film_atoms": 20, "film_atoms_near_the_least": 9, "near_means_within_angstrom": 0.35}, "Pd–Ta": {"least_angstrom": 2.9, "mean_angstrom": 3.52, "film_atoms": 20, "film_atoms_near_the_least": 6, "near_means_within_angstrom": 0.35}}, "in_the_top_angstrom_of_a_cell_of_the_bare_face": "4 O and 2 Na", "area_angstrom2": 127.8, "film_principal_strains": [-0.0032, -0.0222], "angle_as_laid_between_film_shortest_in_plane_bond_and_face_shortest_repeat_degrees": 25.1, "k_mesh": [3, 2, 1], "electron_barrier_with_HSE06_edges_eV": 0.84, "ceramic_HSE06_gap_on_its_mesh_eV": 4.28, "barrier_range_over_the_middle_atoms_eV": 0.39, "barrier_definition": "The bulk's HSE06 conduction edge, lined up on the electrostatic potential at the slab's middle atoms, less the slab's r²SCAN+rVV10 Fermi level. The range is the span of those atoms' line-ups. That span is between single sites of a thin, relaxed slab, and isn't the mean's error. In 173 test designs the innermost atoms alone moved the mean by at most about 0.25 eV.", "bulk_HSE06_and_r2SCAN_edges_seconds_on_16_CPUs": 293, "crystals": ["NaTaO₃ is indexed in Pnma, with a = 5.504 Å, b = 7.742 Å, c = 5.435 Å, as DFT relaxed it. It started from the Crystallography Open Database's entry 2310716, which PET-MAD relaxed first."], "structure_relaxed_by_PET_MAD": {"cell_angstrom": [[5.504, 7.742, 0.0], [-11.008, 7.742, 0.0], [0.0, 0.0, 29.965]], "elements": ["O", "O", "O", "O", "O", "O", "O", "O", "O", "Na", "Na", "Na", "Ta", "Ta", "Ta", "Ta", "Ta", "Ta", "Na", "Na", "Na", "O", "O", "O", "O", "O", "O", "O", "O", "O", "O", "O", "O", "O", "O", "O", "O", "O", "O", "Na", "Na", "Na", "Ta", "Ta", "Ta", "Ta", "Ta", "Ta", "Na", "Na", "Na", "O", "O", "O", "O", "O", "O", "O", "O", "O", "O", "O", "O", "O", "O", "O", "O", "O", "O", "Na", "Na", "Na", "Ta", "Ta", "Ta", "Ta", "Ta", "Ta", "Na", "Na", "Na", "O", "O", "O", "O", "O", "O", "O", "O", "O", "O", "O", "O", "O", "O", "O", "O", "O", "O", "Na", "Na", "Na", "Ta", "Ta", "Ta", "Ta", "Ta", "Ta", "Na", "Na", "Na", "O", "O", "O", "O", "O", "O", "O", "O", "O", "Pd", "Pd", "Pd", "Pd", "Pd", "Pd", "Pd", "Pd", "Pd", "Pd", "Pd", "Pd", "Pd", "Pd", "Pd", "Pd", "Pd", "Pd", "Pd", "Pd", "Pd", "Pd", "Pd", "Pd", "Pd", "Pd", "Pd", "Pd", "Pd", "Pd", "Pd", "Pd", "Pd", "Pd", "Pd", "Pd", "Pd", "Pd", "Pd", "Pd", "Pd", "Pd", "Pd", "Pd", "Pd", "Pd", "Pd", "Pd", "Pd", "Pd", "Pd", "Pd", "Pd", "Pd", "Pd", "Pd", "Pd", "Pd", "Pd", "Pd", "Pd", "Pd", "Pd", "Pd", "Pd", "Pd", "Pd", "Pd", "Pd", "Pd", "Pd", "Pd", "Pd", "Pd", "Pd", "Pd", "Pd", "Pd", "Pd", "Pd"], "positions_angstrom": [[-3.833, 11.549, 5.5], [1.671, 3.806, 5.5], [-3.833, 3.806, 5.5], [-3.833, 7.81, 5.5], [-9.337, 7.81, 5.5], [1.671, 7.81, 5.5], [-5.712, 13.551, 6.092], [-0.208, 5.808, 6.092], [-5.712, 5.808, 6.092], [-2.622, 9.679, 6.284], [-8.126, 9.679, 6.284], [-2.622, 1.936, 6.284], [-5.284, 7.708, 6.546], [-10.788, 7.708, 6.546], [0.219, 7.708, 6.546], [-5.284, 11.651, 6.546], [0.219, 3.908, 6.546], [-5.284, 3.908, 6.546], [-8.124, 5.808, 6.002], [2.884, 5.808, 6.002], [-2.62, 5.808, 6.002], [-0.23, 9.679, 6.453], [-5.733, 9.679, 6.453], [-0.23, 1.937, 6.453], [-1.692, 11.791, 7.518], [-7.195, 11.791, 7.518], [-1.692, 4.049, 7.518], [-7.195, 7.566, 7.518], [3.812, 7.566, 7.518], [-1.692, 7.566, 7.518], [-4.457, 11.825, 8.182], [1.047, 4.083, 8.182], [-4.457, 4.083, 8.182], [-9.961, 7.533, 8.182], [1.047, 7.533, 8.182], [-4.457, 7.533, 8.182], [-2.891, 9.679, 8.829], [-8.395, 9.679, 8.829], [2.613, 9.679, 8.829], [-5.512, 5.808, 9.321], [-5.512, 13.55, 9.321], [-0.009, 5.808, 9.321], [-2.607, 7.759, 9.145], [-8.111, 7.759, 9.145], [2.897, 7.759, 9.145], [-2.607, 11.598, 9.145], [-8.111, 11.598, 9.145], [-2.607, 3.856, 9.145], [-5.249, 9.679, 9.333], [0.255, 1.936, 9.333], [0.255, 9.679, 9.333], [-8.199, 5.807, 9.508], [2.808, 5.807, 9.508], [-2.695, 5.807, 9.508], [-1.162, 11.324, 10.346], [-6.666, 11.324, 10.346], [-1.162, 3.581, 10.346], [-1.162, 8.032, 10.346], [-6.666, 8.032, 10.346], [4.342, 8.032, 10.346], [-3.907, 11.389, 10.834], [1.599, 3.649, 10.834], [-3.906, 3.648, 10.843], [-3.909, 7.958, 10.84], [-9.408, 7.977, 10.835], [1.602, 7.973, 10.844], [-5.524, 13.556, 11.656], [-0.018, 5.816, 11.663], [-5.556, 5.802, 11.656], [-2.535, 9.675, 11.847], [-8.036, 9.681, 11.859], [-2.525, 1.94, 11.856], [-5.399, 7.751, 11.986], [-10.886, 7.759, 11.996], [0.129, 7.762, 12.003], [-5.39, 11.608, 11.985], [0.125, 3.87, 11.992], [-5.383, 3.863, 12.0], [-2.74, 13.545, 11.85], [2.768, 5.821, 11.842], [-2.744, 5.812, 11.825], [-0.134, 9.679, 12.302], [-5.622, 9.679, 12.297], [-0.12, 1.947, 12.301], [-1.723, 11.766, 13.021], [-7.233, 11.795, 12.998], [-1.725, 4.062, 13.004], [-7.238, 7.588, 13.01], [3.797, 7.578, 13.017], [-1.721, 7.555, 13.025], [-4.454, 11.814, 13.625], [1.069, 4.075, 13.631], [-4.449, 4.065, 13.641], [-9.945, 7.565, 13.635], [1.066, 7.584, 13.649], [-4.471, 7.519, 13.628], [-3.043, 9.66, 14.559], [-8.492, 9.695, 14.602], [2.512, 9.704, 14.595], [-5.439, 5.781, 14.982], [-5.362, 13.565, 14.977], [0.133, 5.836, 14.947], [-2.649, 7.719, 14.621], [-8.114, 7.738, 14.646], [2.929, 7.761, 14.658], [-2.637, 11.608, 14.628], [-8.099, 11.64, 14.638], [-2.59, 3.9, 14.639], [-5.371, 9.672, 14.718], [0.184, 1.979, 14.726], [0.148, 9.662, 14.769], [-2.832, 13.543, 14.946], [2.664, 5.831, 14.986], [-2.912, 5.802, 15.022], [-1.12, 11.396, 15.678], [-6.51, 11.48, 15.576], [-1.022, 3.789, 15.616], [-1.121, 7.867, 15.674], [-6.544, 7.908, 15.618], [4.475, 7.987, 15.64], [-2.948, 23.129, 17.63], [-5.68, 19.262, 17.567], [-8.164, 18.097, 17.638], [-5.083, 24.706, 17.748], [-5.371, 21.995, 17.758], [-7.881, 20.844, 17.671], [-10.308, 19.682, 17.637], [-7.287, 26.282, 17.62], [-7.547, 23.561, 17.596], [-10.037, 22.411, 17.662], [-12.55, 21.231, 17.747], [-9.5, 27.797, 17.595], [-9.764, 25.103, 17.604], [-12.262, 23.917, 17.623], [-14.745, 22.76, 17.552], [-0.72, 21.584, 17.773], [-11.991, 26.653, 17.616], [-3.472, 17.714, 17.513], [-5.962, 16.5, 17.611], [-3.212, 20.427, 17.545], [-1.361, 23.044, 19.986], [-4.129, 19.172, 19.831], [-6.579, 18.005, 19.921], [-3.543, 24.597, 19.967], [-3.825, 21.876, 19.963], [-6.317, 20.712, 19.963], [-8.786, 19.57, 19.94], [-5.752, 26.168, 19.975], [-6.03, 23.443, 20.001], [-8.497, 22.308, 19.937], [-10.975, 21.135, 19.97], [-7.97, 27.698, 19.967], [-8.212, 25.008, 19.87], [-10.705, 23.847, 19.944], [-13.201, 22.683, 19.958], [-10.15, 29.248, 19.963], [-10.443, 26.542, 19.914], [-12.918, 25.368, 19.87], [-4.391, 16.471, 19.879], [-1.653, 20.314, 19.962], [-5.294, 15.21, 22.219], [-2.542, 19.082, 22.219], [-5.018, 17.92, 22.219], [-7.495, 16.759, 22.219], [-2.266, 21.792, 22.219], [-4.743, 20.63, 22.219], [-7.22, 19.469, 22.219], [-9.697, 18.307, 22.219], [-4.468, 23.34, 22.219], [-6.945, 22.179, 22.219], [-9.421, 21.017, 22.219], [-11.898, 19.856, 22.219], [-6.67, 24.888, 22.219], [-9.146, 23.727, 22.219], [-11.623, 22.566, 22.219], [-14.1, 21.404, 22.219], [-8.871, 26.437, 22.219], [-11.348, 25.276, 22.219], [-13.824, 24.114, 22.219], [-11.073, 27.986, 22.219], [-2.909, 23.211, 24.466], [-5.66, 19.34, 24.466], [-8.137, 18.178, 24.466], [-5.11, 24.759, 24.466], [-5.385, 22.05, 24.466], [-7.862, 20.888, 24.466], [-10.339, 19.727, 24.466], [-7.312, 26.308, 24.466], [-7.587, 23.598, 24.466], [-10.064, 22.437, 24.466], [-12.54, 21.275, 24.466], [-9.513, 27.856, 24.466], [-9.788, 25.146, 24.466], [-12.265, 23.985, 24.466], [-14.742, 22.824, 24.466], [-0.707, 21.662, 24.466], [-11.99, 26.695, 24.466], [-3.459, 17.791, 24.466], [-5.936, 16.63, 24.466], [-3.184, 20.501, 24.466]]}, "structure_relaxed_by_DFT": {"cell_angstrom": [[5.504, 7.742, 0.0], [-11.008, 7.742, 0.0], [0.0, 0.0, 29.965]], "elements": ["O", "O", "O", "O", "O", "O", "O", "O", "O", "Na", "Na", "Na", "Ta", "Ta", "Ta", "Ta", "Ta", "Ta", "Na", "Na", "Na", "O", "O", "O", "O", "O", "O", "O", "O", "O", "O", "O", "O", "O", "O", "O", "O", "O", "O", "Na", "Na", "Na", "Ta", "Ta", "Ta", "Ta", "Ta", "Ta", "Na", "Na", "Na", "O", "O", "O", "O", "O", "O", "O", "O", "O", "O", "O", "O", "O", "O", "O", "O", "O", "O", "Na", "Na", "Na", "Ta", "Ta", "Ta", "Ta", "Ta", "Ta", "Na", "Na", "Na", "O", "O", "O", "O", "O", "O", "O", "O", "O", "O", "O", "O", "O", "O", "O", "O", "O", "O", "Na", "Na", "Na", "Ta", "Ta", "Ta", "Ta", "Ta", "Ta", "Na", "Na", "Na", "O", "O", "O", "O", "O", "O", "O", "O", "O", "Pd", "Pd", "Pd", "Pd", "Pd", "Pd", "Pd", "Pd", "Pd", "Pd", "Pd", "Pd", "Pd", "Pd", "Pd", "Pd", "Pd", "Pd", "Pd", "Pd", "Pd", "Pd", "Pd", "Pd", "Pd", "Pd", "Pd", "Pd", "Pd", "Pd", "Pd", "Pd", "Pd", "Pd", "Pd", "Pd", "Pd", "Pd", "Pd", "Pd", "Pd", "Pd", "Pd", "Pd", "Pd", "Pd", "Pd", "Pd", "Pd", "Pd", "Pd", "Pd", "Pd", "Pd", "Pd", "Pd", "Pd", "Pd", "Pd", "Pd", "Pd", "Pd", "Pd", "Pd", "Pd", "Pd", "Pd", "Pd", "Pd", "Pd", "Pd", "Pd", "Pd", "Pd", "Pd", "Pd", "Pd", "Pd", "Pd", "Pd"], "positions_angstrom": [[-3.833, 11.549, 5.5], [1.671, 3.806, 5.5], [-3.833, 3.806, 5.5], [-3.833, 7.81, 5.5], [-9.337, 7.81, 5.5], [1.671, 7.81, 5.5], [-5.712, 13.551, 6.092], [-0.208, 5.808, 6.092], [-5.712, 5.808, 6.092], [-2.622, 9.679, 6.284], [-8.126, 9.679, 6.284], [-2.622, 1.936, 6.284], [-5.284, 7.708, 6.546], [-10.788, 7.708, 6.546], [0.219, 7.708, 6.546], [-5.284, 11.651, 6.546], [0.219, 3.908, 6.546], [-5.284, 3.908, 6.546], [-8.124, 5.808, 6.002], [2.884, 5.808, 6.002], [-2.62, 5.808, 6.002], [-0.23, 9.679, 6.453], [-5.733, 9.679, 6.453], [-0.23, 1.937, 6.453], [-1.692, 11.791, 7.518], [-7.195, 11.791, 7.518], [-1.692, 4.049, 7.518], [-7.195, 7.566, 7.518], [3.812, 7.566, 7.518], [-1.692, 7.566, 7.518], [-4.457, 11.825, 8.182], [1.047, 4.083, 8.182], [-4.457, 4.083, 8.182], [-9.961, 7.533, 8.182], [1.047, 7.533, 8.182], [-4.457, 7.533, 8.182], [-2.891, 9.679, 8.829], [-8.395, 9.679, 8.829], [2.613, 9.679, 8.829], [-5.512, 5.808, 9.321], [-5.512, 13.55, 9.321], [-0.009, 5.808, 9.321], [-2.607, 7.759, 9.145], [-8.111, 7.759, 9.145], [2.897, 7.759, 9.145], [-2.607, 11.598, 9.145], [-8.111, 11.598, 9.145], [-2.607, 3.856, 9.145], [-5.249, 9.679, 9.333], [0.255, 1.936, 9.333], [0.255, 9.679, 9.333], [-8.199, 5.807, 9.508], [2.808, 5.807, 9.508], [-2.695, 5.807, 9.508], [-1.162, 11.324, 10.346], [-6.666, 11.324, 10.346], [-1.162, 3.581, 10.346], [-1.162, 8.032, 10.346], [-6.666, 8.032, 10.346], [4.342, 8.032, 10.346], [-3.903, 11.384, 10.821], [1.6, 3.645, 10.818], [-3.9, 3.641, 10.828], [-3.907, 7.964, 10.827], [-9.409, 7.973, 10.819], [1.606, 7.977, 10.827], [-5.516, 13.55, 11.636], [-0.003, 5.815, 11.644], [-5.531, 5.801, 11.639], [-2.521, 9.676, 11.842], [-8.037, 9.676, 11.861], [-2.52, 1.936, 11.875], [-5.395, 7.747, 11.985], [-10.89, 7.751, 11.992], [0.138, 7.757, 12.0], [-5.386, 11.607, 11.981], [0.124, 3.869, 11.985], [-5.375, 3.863, 11.997], [-2.739, 13.553, 11.845], [2.768, 5.827, 11.848], [-2.741, 5.804, 11.824], [-0.12, 9.678, 12.292], [-5.608, 9.677, 12.289], [-0.102, 1.943, 12.29], [-1.709, 11.779, 12.986], [-7.22, 11.796, 12.966], [-1.716, 4.059, 12.98], [-7.224, 7.577, 12.983], [3.806, 7.569, 12.998], [-1.705, 7.542, 12.988], [-4.446, 11.818, 13.61], [1.078, 4.084, 13.605], [-4.43, 4.067, 13.62], [-9.933, 7.542, 13.606], [1.087, 7.578, 13.624], [-4.46, 7.512, 13.614], [-3.018, 9.658, 14.504], [-8.486, 9.69, 14.547], [2.547, 9.702, 14.576], [-5.408, 5.784, 14.97], [-5.336, 13.558, 14.96], [0.172, 5.839, 14.932], [-2.619, 7.722, 14.589], [-8.102, 7.735, 14.624], [2.961, 7.758, 14.665], [-2.609, 11.61, 14.599], [-8.08, 11.636, 14.607], [-2.558, 3.9, 14.634], [-5.335, 9.672, 14.722], [0.218, 1.99, 14.704], [0.193, 9.665, 14.754], [-2.807, 13.538, 14.915], [2.69, 5.821, 14.952], [-2.888, 5.804, 14.995], [-1.083, 11.394, 15.619], [-6.502, 11.464, 15.538], [-0.96, 3.801, 15.545], [-1.088, 7.88, 15.612], [-6.53, 7.912, 15.572], [4.549, 7.976, 15.562], [-2.956, 23.122, 17.534], [-5.703, 19.246, 17.524], [-8.184, 18.086, 17.56], [-5.099, 24.684, 17.706], [-5.384, 21.968, 17.719], [-7.904, 20.812, 17.606], [-10.333, 19.664, 17.588], [-7.307, 26.253, 17.576], [-7.56, 23.527, 17.552], [-10.049, 22.379, 17.639], [-12.565, 21.213, 17.693], [-9.506, 27.783, 17.548], [-9.785, 25.076, 17.616], [-12.26, 23.903, 17.6], [-14.737, 22.756, 17.484], [-0.723, 21.578, 17.718], [-11.991, 26.644, 17.593], [-3.481, 17.71, 17.489], [-5.973, 16.488, 17.553], [-3.217, 20.416, 17.501], [-1.35, 23.052, 19.918], [-4.118, 19.167, 19.794], [-6.575, 18.002, 19.852], [-3.536, 24.594, 19.902], [-3.807, 21.874, 19.896], [-6.307, 20.702, 19.904], [-8.777, 19.562, 19.879], [-5.746, 26.162, 19.91], [-6.022, 23.433, 19.94], [-8.483, 22.292, 19.884], [-10.966, 21.122, 19.906], [-7.958, 27.689, 19.91], [-8.205, 24.995, 19.837], [-10.702, 23.835, 19.905], [-13.188, 22.675, 19.905], [-10.134, 29.246, 19.886], [-10.435, 26.537, 19.876], [-12.915, 25.369, 19.834], [-4.38, 16.47, 19.83], [-1.64, 20.324, 19.91], [-5.282, 15.213, 22.152], [-2.53, 19.084, 22.152], [-5.006, 17.923, 22.152], [-7.483, 16.762, 22.152], [-2.254, 21.794, 22.152], [-4.731, 20.633, 22.152], [-7.208, 19.472, 22.152], [-9.684, 18.31, 22.152], [-4.456, 23.343, 22.152], [-6.933, 22.182, 22.152], [-9.409, 21.02, 22.152], [-11.886, 19.859, 22.152], [-6.657, 24.891, 22.152], [-9.134, 23.73, 22.152], [-11.611, 22.569, 22.152], [-14.088, 21.407, 22.152], [-8.859, 26.44, 22.152], [-11.336, 25.278, 22.152], [-13.812, 24.117, 22.152], [-11.06, 27.988, 22.152], [-2.896, 23.214, 24.399], [-5.648, 19.343, 24.399], [-8.125, 18.181, 24.399], [-5.098, 24.762, 24.399], [-5.373, 22.052, 24.399], [-7.85, 20.891, 24.399], [-10.327, 19.73, 24.399], [-7.3, 26.311, 24.399], [-7.575, 23.601, 24.399], [-10.052, 22.44, 24.399], [-12.528, 21.278, 24.399], [-9.501, 27.859, 24.399], [-9.776, 25.149, 24.399], [-12.253, 23.988, 24.399], [-14.73, 22.827, 24.399], [-0.695, 21.665, 24.399], [-11.978, 26.698, 24.399], [-3.447, 17.794, 24.399], [-5.924, 16.633, 24.399], [-3.172, 20.504, 24.399]]}, "run_times": ["search of a film's placings with PET-MAD (200 atoms): 175 s on 16 vCPUs (AMD EPYC).", "r²SCAN+rVV10 relaxation of a slab, 5 runs (80 to 200 atoms): 74 to 1,821 s each on 16 vCPUs (AMD EPYC, Intel Xeon).", "r²SCAN+rVV10 levels of a slab (200 atoms): 221 s on 16 vCPUs (AMD EPYC)."]}